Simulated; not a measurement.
{"formula": "SrYNiSe3", "space_group": "C2/m", "property": "altermagnetism and spin splitting", "method": {"name": "r²SCAN", "program": "dft", "known_error": "Its classing of a given order agreed with a second analysis for all 137 antiferromagnets in our tests, so it is as sure as the calculated order and structure."}, "notes": ["The remaining notes are on the crystal's structure and ground state.", "Without a U, r²SCAN can turn an insulating sulfide or selenide with moments into a metal, as r²SCAN did GaV₄S₈ in our tests, though most such metals had no gap in HSE06 either.", "r²SCAN can give a metal moments that are too large, or that the real one lacks, and can choose the wrong order."], "caution": "The crystal's structure or ground state is in some doubt; see the notes after the results.", "values": {"is_altermagnet": false, "largest_spin_moment_within_a_sphere_μB": 0.86}, "structure": {"cell": {"a": 13.58, "b": 4.07, "c": 10.569, "beta": 93.14}, "sites": [["Sr", "4i", 0.249, 0, 0.265], ["Y", "2a", 0, 0, 0], ["Y", "2c", 0, 0, 0.5], ["Ni", "4i", 0.4776, 0, 0.7538], ["Se", "4i", 0.0786, 0, 0.7534], ["Se", "4i", 0.3629, 0, 0.9208], ["Se", "4i", 0.3639, 0, 0.5656]], "relaxed_in": "r²SCAN", "starting_structure": "a calculated one from the Alexandria database"}, "ground_state": {"method": "r²SCAN", "program": "dft", "energy_above_hull_meV_per_atom": 71, "magnetic_order": "antiferromagnetic", "kind_of_order_is_decided_in_this_method": false}, "notes_on_the_results": {"notes": ["In the calculated order, spins are parallel out to 5.21 Å, and opposed in all of the Ni–Ni pairs at 5.43 Å and in none at 6.61 Å. The real crystal's pattern can be another.", "It isn't an altermagnet, since a translation takes one spin's atoms to the other's, which makes the two spins' bands the same at every k-point. None of the orders that were searched is one.", "The remaining notes are on the crystal's structure and ground state.", "The crystal's relaxation began in space group Cmcm with 12 atoms in the primitive cell, and didn't keep that symmetry.", "The magnetic order is undecided, since the lowest states are too close to rank with confidence."]}}